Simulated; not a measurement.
{"formula": "MgGa2O4", "space_group": "P4_122", "property": "surface energy and band edges", "of": {"face": "(1 0 0)", "termination": "half a plane of Ga2O4, with MgGa3O4 at 1.39 Å beneath it as cut"}, "method": {"name": "r²SCAN on a slab, with HSE06 for the band edges that are marked so", "program": "dft", "known_error": "In our tests on ten faces, ionisation energies were on average 0.4 eV off in HSE06 and 0.8 in r²SCAN, and up to 1.1 and 1.7 too low (MgO), and seven faces' affinities 0.3 and 0.4 eV off on average, and up to 0.9 and 1.2; the surface energy is untested."}, "notes": ["The band edges are the crystal's own, and leave out the face's states in the gap.", "The cut leaves half of one plane on each side, and a face that ends in a whole plane can have very different values.", "The cut breaks 20.7 Ga–O (1.89 to 2.01 Å) bonds per nm², for the two new faces together.", "The slab is bare and stoichiometric. A learned potential (PET-OMat) chose its cut and starting positions, from which r²SCAN relaxed it, with its middle held. A reconstruction may have been missed.", "The remaining notes are on the crystal's structure and ground state.", "The gap in r²SCAN is typically 20 to 30% too narrow, by our tests."], "caution": "Some of these results are doubtful; see the notes after them.", "values": {"surface_energy_J_per_m2": 1.72, "ionisation_energy_eV": 7.96, "electron_affinity_eV": 4.28, "ionisation_energy_hse06_eV": 8.7, "electron_affinity_hse06_eV": 3.94, "gap_at_face_eV": 2.92, "filled_surface_states_above_valence_top_eV": 0.76, "tensile_surface_stress_averaged_over_directions_N_per_m": -0.8, "outer_atoms_move_out_from_slab_middle_A": {"O": {"least": -1.5, "greatest": 0.01}, "Ga": -0.22}}, "structure": {"cell": {"a": 5.849, "c": 8.264}, "sites": [["Mg", "4a", 0, 0.2448, 0], ["Ga", "4b", 0.5, 0.2427, 0], ["Ga", "4c", 0.2533, 0.2533, 0.375], ["O", "8d", 0.0106, 0.2579, 0.751], ["O", "8d", 0.258, 0.4865, 0.9899]], "relaxed_in": "r²SCAN", "starting_structure": "a calculated one from the Open Quantum Materials Database", "slab": {"atoms": 168, "thickness_A": 17.5, "surface_cell": {"a": 8.26, "b": 11.7, "gamma": 90.0}}}, "ground_state": {"method": "r²SCAN", "program": "dft", "energy_above_hull_meV_per_atom": 0, "magnetic_order": "none"}, "notes_on_the_results": {"notes": ["Relaxing forms new Ga–O bonds of 1.79 Å in place of severed ones.", "It moves O atoms by up to 2.9 Å, so the values are of a face that has rearranged, and may no longer end as it was cut.", "Another cut of this face gives 1.88 J/m²."]}, "run_times": {"this_property": ["The learned potential PET-OMat, first guess at the structure, which DFT may not use (28 atoms): 10 s on 4 vCPUs (AMD EPYC).", "The learned potential PET-OMat, screening and relaxations of candidate slabs, 4 runs: from 2.7 min (at most 128 atoms, 1 face) to 6.6 min (at most 128 atoms, 9 faces) on 16 vCPUs (AMD EPYC), summing to 16 min.", "r²SCAN relaxation in a fixed cell, 10 runs (cell with vacuum): from 22 s (56 atoms, 6 k-points, 4 steps) to 68 s (140 atoms, 4 k-points, 6 steps) on 16 vCPUs (AMD EPYC), summing to 7.9 min.", "r²SCAN single point, 16 runs: from 13 s (56 atoms, 6 k-points, cell with vacuum) to 95 s (168 atoms, 9 k-points, cell with vacuum) on 16 vCPUs (AMD EPYC), summing to 11 min.", "r²SCAN single point, 3 runs: from 17 s (28 atoms, 54 k-points) to 27 s (56 atoms, 3×3×3 k-mesh) on 4 vCPUs (AMD EPYC), summing to 67 s.", "r²SCAN single point with band energies, 5 runs (cell with vacuum): from 67 s (84 atoms, 12 k-points, bands at 22 k-points) to 3.9 min (168 atoms, 9 k-points, bands at 16 k-points) on 16 vCPUs (AMD EPYC), summing to 14 min.", "r²SCAN single point with band energies (28 atoms, 32 k-points, bands at 1 k-point): 15 s on 4 vCPUs (AMD EPYC).", "HSE06 single point, 6 runs: from 22 s (28 atoms, 32 k-points) to 3.8 min (112 atoms, 4 k-points, cell with vacuum) on 16 vCPUs (AMD EPYC), summing to 12 min.", "Together these used 16 vCPU-hours.", "These runs were for 5 cuts of its faces together."]}}